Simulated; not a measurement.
{"formula": "MnNiSb", "space_group": "F-43m", "property": "the elastic constants, and the bulk, shear and Young's moduli, in a hybrid", "method": {"name": "small strains in a hybrid, starting from the crystal as relaxed in r²SCANh", "program": "dft", "run_in": "r²SCANh", "in_general": "The crystal is strained slightly along each independent direction, in the hybrid that relaxed it and its own magnetic order. Each cell's atoms are relaxed on a coarse k-mesh, and r²SCAN's change of stress on a fine one corrects for that, except in a magnetic or correlated insulator, or where a strain nearly closes r²SCAN's gap. The moduli are Hill's means at 0 K. The DFT code relaxes the crystal and each strained cell's atoms, and gives the stresses. Our own scripts combine them and fit the constants."}, "caution": "Some of these results are doubtful; see the notes after them.", "values": {"bulk_modulus_in_GPa": 108, "shear_modulus_in_GPa": 54, "Young's_modulus_in_GPa": 140}, "structure": {"cell": {"a": 5.901}, "sites": [["Mn", "4a", 0, 0, 0], ["Ni", "4c", 0.25, 0.25, 0.25], ["Sb", "4b", 0.5, 0.5, 0.5]], "relaxed_in": "r²SCANh", "starting_structure": "a measured one from the Crystallography Open Database"}, "notes_on_the_results": {"notes": ["The DFT code strained the relaxed crystal in r²SCANh. Its largest moment is 4.05 μB. Its stresses are corrected for a coarse k-mesh by runs of r²SCAN. r²SCAN has next to no gap there, so that correction is rough. With unscreened exchange a metal's shear constants may be further off. HSE06 is poor for d metals. In a magnetic alloy or element, r²SCANh has several states of the d orbitals, and one of lower symmetry may lie below this one. In our tests in HSE06 one did in four of eight such metals, by 0.04 to 0.21 eV per atom.", "Elastic constants in GPa (atoms relaxed under strains of about 2%): C₁₁ = 175, C₁₂ = 74.6, C₄₄ = 57.4.", "A polycrystal, by Hill's mean: bulk modulus 108 GPa, shear modulus 54.5 GPa, Young's modulus 140 GPa, Poisson's ratio 0.28.", "With 729 k-points on the coarse mesh in place of 432, the bulk and shear moduli are 109 and 56.6 GPa, and single strains' stiffnesses move by up to 5%.", "Held at the hybrid's lattice and not its own, and with its atoms relaxed, r²SCAN gives a bulk modulus of 108 GPa and a shear modulus of 55.4 GPa."], "on_the_method": {"caveats": ["The DFT code strained the relaxed crystal in r²SCANh. Its largest moment is 4.05 μB. Its stresses are corrected for a coarse k-mesh by runs of r²SCAN.", "With 729 k-points on the coarse mesh in place of 432, the bulk and shear moduli are 109 and 56.6 GPa, and single strains' stiffnesses move by up to 5%.", "r²SCAN has next to no gap there, so that correction is rough. With unscreened exchange a metal's shear constants may be further off. HSE06 is poor for d metals. In a magnetic alloy or element, r²SCANh has several states of the d orbitals, and one of lower symmetry may lie below this one. In our tests in HSE06 one did in four of eight such metals, by 0.04 to 0.21 eV per atom."]}}, "run_times": {"this_calculation": ["r²SCAN relaxation in a fixed cell for the elastic constants, 3 runs (3 atoms, 18×18×18 k-mesh, spin-polarised): from 14 s (1 step) to 2.0 min (4 steps) on 16 vCPUs (AMD EPYC), summing to 3.6 min.", "r²SCANh relaxation in a fixed cell for the elastic constants, 3 runs (3 atoms, 432 k-points, spin-polarised): from 47 s (1 step) to 10 min (3 steps) on 16 vCPUs (AMD EPYC), summing to 14 min.", "r²SCAN single point for the elastic constants, 6 runs (3 atoms, spin-polarised): from 14 s (432 k-points) to 74 s (18×18×18 k-mesh) on 4 vCPUs, summing to 3.6 min.", "r²SCAN single point for the elastic constants, 2 runs (3 atoms, 18×18×18 k-mesh, spin-polarised): 38 to 44 s each on 16 vCPUs (AMD EPYC).", "r²SCANh single point for the elastic constants, 2 runs (3 atoms, 9×9×9 k-mesh, spin-polarised): 92 s to 2.0 min each on 16 vCPUs (AMD EPYC).", "Together these used 6.4 vCPU-hours."]}}